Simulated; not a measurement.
{"formula": "C8H24N6NiO4", "space_group": "P-1", "property": "effective masses", "method": {"name": "r²SCAN+rVV10 without spin–orbit coupling or phonons, as the bare bands' conductivity masses, averaged over each edge's carriers at 300 K", "program": "The DFT code and BoltzTraP2 26.3.1"}, "notes": ["A carrier's mass is the harmonic mean over directions.", "The distance to the next band is the least at one k-point, among the states within 0.1 eV of the edge.", "A density-of-states mass is that of one band with both spins which would hold as many carriers.", "The moments are held in their order, which a real crystal may have lost at 300 K. Another order, even of nearly the same energy, can halve or double a heavy mass.", "Coordinates of k are in the reciprocal axes of the conventional cell.", "The remaining notes are on the crystal's structure and ground state.", "Without a U, the gap in r²SCAN+rVV10 of a compound with moments on an open d shell can be several times too narrow.", "r²SCAN+rVV10 can choose the wrong magnetic order, or give one to a crystal that really has none."], "caution": "Some of these results are doubtful; see the notes after them.", "values": {"electron_mass_mₑ": 20, "electron_masses_by_direction_mₑ": {"at 20° from a": 9.5, "at 8° from [1−1−1]": 38, "at 22° from the normal to the ac plane": 48}, "electron_density_of_states_mass_mₑ": 6.6, "effective_density_of_conduction_states_at_300_K_per_cm3": 4.2e+20, "conduction_bottom_at": "zone-boundary point k = (0, 0.5, 0.5)", "distance_to_the_next_conduction_band_of_its_spin_eV": 0.1, "distance_to_the_conduction_bottom_of_the_other_spin_eV": 0.08, "hole_mass_mₑ": 5.0, "hole_masses_by_direction_mₑ": {"at 12° from a": 2.3, "at 18° from the normal to the ac plane": 7.3, "at 6° from the normal to the ab plane": 29}, "hole_density_of_states_mass_mₑ": 4.0, "effective_density_of_valence_states_at_300_K_per_cm3": 2e+20, "valence_top_at": "zone-boundary point k = (0.5, 0.5, 0)", "distance_to_the_next_valence_band_of_its_spin_eV": 0.22, "distance_to_the_valence_top_of_the_other_spin_eV": 1.26}, "structure": {"cell": {"a": 6.325, "b": 6.824, "c": 8.952, "alpha": 70.84, "beta": 85.11, "gamma": 67.92}, "sites": [["N", "2i", 0.1125, 0.6673, 0.1401], ["N", "2i", 0.2139, 0.9534, 0.8055], ["N", "2i", 0.2547, 0.0385, 0.1098], ["H", "2i", 0.0292, 0.8448, 0.3801], ["H", "2i", 0.0253, 0.4863, 0.3654], ["H", "2i", 0.1353, 0.5521, 0.0855], ["H", "2i", 0.0858, 0.7541, 0.737], ["H", "2i", 0.198, 0.3585, 0.7827], ["H", "2i", 0.2433, 0.1759, 0.5805], ["H", "2i", 0.2665, 0.6405, 0.1863], ["H", "2i", 0.3262, 0.6077, 0.8686], ["H", "2i", 0.3344, 0.8557, 0.5136], ["H", "2i", 0.3707, 0.9439, 0.8361], ["H", "2i", 0.4491, 0.5655, 0.6118], ["H", "2i", 0.4309, 0.2581, 0.3497], ["Ni", "1a", 0, 0, 0], ["C", "2i", 0.0476, 0.3574, 0.7324], ["C", "2i", 0.1186, 0.1603, 0.6718], ["C", "2i", 0.2525, 0.752, 0.7633], ["C", "2i", 0.4093, 0.7286, 0.6261], ["O", "2i", 0.2788, 0.2217, 0.0756], ["O", "2i", 0.3894, 0.8773, 0.2136]], "relaxed_in": "r²SCAN+rVV10", "starting_structure": "a measured one from the Crystallography Open Database"}, "ground_state": {"method": "r²SCAN+rVV10", "program": "dft", "energy_above_hull_meV_per_atom": 228, "magnetic_order": "ferromagnetic", "kind_of_order_is_decided_in_this_method": false}, "notes_on_the_results": {"notes": ["HSE06 puts the valence top at zone-boundary point k = (0.5, 0.5, 0.5), so the holes' masses may differ from these.", "The gap of these bands, 1.90 eV, is well under HSE06's, 3.63, but HSE06 can overstate the gaps of such compounds, so either may be the nearer.", "The remaining notes are on the crystal's structure and ground state.", "Its volume ends 7% smaller than in the measured structure from which it began. The calculation leaves out thermal and zero-point expansion.", "The magnetic order is undecided, since the lowest states are too close to rank with confidence.", "The gap depends on the order: in r²SCAN+rVV10 and on the same k-points, another state, with opposed spins and no net moment, has a gap that is 0.16 eV wider."], "on_the_method": {"known_error": "We have no test on magnets or on crystals of molecules or on bands as narrow as its electrons' and holes', whose masses depend strongly on the functional, and whose real carriers often hop as small polarons."}}, "run_times": {"this_property": ["r²SCAN+rVV10 single point with band energies, 4 runs (43 atoms, 120 k-points, spin-polarised): from 27 s (bands at 86 k-points) to 51 s (bands at 320 k-points) on 16 vCPUs (AMD EPYC), summing to 2.6 min.", "BoltzTraP2, band interpolation and Boltzmann transport (43 atoms, 6 bands, 343 irreducible k-points): 3 s on 4 vCPUs (AMD EPYC).", "Together these used 42 vCPU-minutes."]}}